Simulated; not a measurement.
{"formula": "EuTiO3", "space_group": "Pm-3m", "property": "relaxed structure and ground state", "method": {"name": "LAK", "program": "VASP 6.6.1", "in_general": "The crystal is relaxed with density functional theory in VASP, a plane-wave PAW code, using LAK, a meta-GGA functional, with spin. DFT starts from a learned potential's guess (PET-MAD or PET-OMat) where that lies near the starting structure, and from the starting structure too where the guess goes far. A few collinear magnetic orders are tried wherever a moment survives, and the relaxation keeps the starting symmetry unless such an order lowers it. All this is at 0 K, for perfectly ordered crystals, without zero-point energy, spin–orbit coupling, a Hubbard U or long-range dispersion forces. VASP gives the energies, forces and stresses, and our own optimiser moves the atoms and the cell, with the stress corrected for the finite cutoff.", "caveats": ["The ground state's runs didn't search the filling of the open d or f shell, so a state of lower energy, perhaps with a gap, may have been missed."]}, "caution": "Some of these results are doubtful; see the notes after them.", "values": {"volume_Å3_per_atom": 12.14, "density_g_per_cm3": 6.78, "formation_energy_eV_per_atom": -3.425, "band_gap_eV": 0.0, "magnetic_order": "antiferromagnetic", "net_spin_moment_μB_per_formula_unit": 0.0, "largest_atomic_spin_moment_μB": 6.72}, "structure": {"cell": {"a": 3.93}, "sites": [["Eu", "1a", 0, 0, 0], ["Ti", "1b", 0.5, 0.5, 0.5], ["O", "3c", 0, 0.5, 0.5]], "relaxed_in": "LAK", "starting_structure": "a measured one from the Crystallography Open Database", "before_relaxation": {"space_group": "Pm-3m", "cell": {"a": 3.905}, "sites": [["Eu", "1a", 0, 0, 0], ["Ti", "1b", 0.5, 0.5, 0.5], ["O", "3c", 0, 0.5, 0.5]]}}, "measured": ["Measured at an unlisted temperature: a = 3.905 Å (Brous et al., Acta Crystallographica 6, 67, 1953; COD 2310755). The relaxed volume is 1.9% larger."], "notes_on_the_results": {"notes": ["Relaxed EuTiO₃: space group Pm-3m, 5 atoms in the primitive cell, 12.14 Å³ per atom, 6.78 g/cm³", "Neighbours: Eu has 12 O at 2.78 Å [EuO₁₂ cuboctahedron]. Ti has 6 O at 1.97 Å [TiO₆ octahedron]. O has 2 Ti at 1.97 Å (180° apart) and 4 Eu at 2.78 Å. The shortest Eu–Ti distance is 3.40 Å, Eu–Eu 3.93 Å and Ti–Ti 3.93 Å.", "Formation energy: −3.425 eV per atom, from hcp Eu (space group P6_3/mmc, ferromagnetic in LAK; LAK puts this form 55 meV per atom lower than bcc Eu), ω-Ti (space group P6/mmm, ferrimagnetic in LAK, unlike the real metal; LAK puts this form 16 meV per atom lower than hcp Ti) and O₂ molecules.", "Magnetism: undecided, since the lowest states are too close to rank with confidence. One has a net moment of 7.0 μB per formula unit, and the results here are for another, which is antiferromagnetic, with no net moment. Spins are opposed in all of the Eu–Eu pairs at 3.93 Å and in none at 5.56 Å. The spins form alternating (111) layers, 2.3 Å apart. The pairs that O bridges at over 140° are Eu–O–Eu at 5.56 Å (180°), all parallel. The moments within atomic spheres, whose radii are about 0.4 of each atom's shortest bond and so grow with it, are Eu ±6.72 μB.", "This is the lowest state found from 17 collinear starts. On the structure relaxed from parallel spins, rougher runs with fewer k-points give the states these energies in meV per Eu, by the share of pairs that are opposed: this order (all of Eu–Eu at 3.93 Å and none at 5.56 Å), −11.9; parallel (0.1 μB on Ti) with another filling of the orbitals, −7.9; 1/3 of Eu–Eu at 3.93 Å and half at 5.56 Å, −4.8; parallel (0.1 μB on Ti), 0. With the full k-points, and relaxed only where that promised a gain, this state lies 3.2 meV per Eu below the state that is the list's zero. This order promised next to none, so its structure is the one to which the parallel start relaxed. The list leaves out further states, from −2.7 up.", "Band gap (LAK): none, as the valence and conduction bands overlap, by at least 0.05 eV. The density of states at the Fermi level, averaged over about 0.1 eV, is 0.27 per eV per atom. But LAK puts europium's filled 4f states too high, which often closes a gap. The electrons here nearly fill whole bands, so the real crystal may well be a semiconductor."], "on_the_method": {"caveats": ["The density of states at the Fermi level, averaged over about 0.1 eV, is 0.27 per eV per atom. But LAK puts europium's filled 4f states too high, which often closes a gap."]}}, "run_times": {"this_calculation": ["VASP, LAK single point, 26 runs (spin-polarised): from 79 s (5 atoms, 128 k-points, light settings) to 77 min (20 atoms, 64 k-points, light settings) on 4 vCPUs, summing to 7.8 h.", "The learned potential PET-OMat, finite-difference Hessian to precondition DFT's relaxation, 4 runs (5 atoms): 8 to 9 s each on 4 vCPUs (Intel Xeon), summing to 34 s.", "VASP, LAK relaxation, 3 runs (5 atoms, spin-polarised, 3 steps): from 9.7 min to 14 min (both of those: 686 k-points) on 4 vCPUs (AMD EPYC), summing to 34 min.", "VASP, LAK relaxation (5 atoms, 500 k-points, spin-polarised, 4 steps): 5.0 min on 16 vCPUs (Intel Xeon).", "VASP, LAK single point, with its SCF unconverged, 2 runs (5 atoms, 128 k-points, spin-polarised, light settings): 24 to 26 min each on 4 vCPUs (AMD EPYC).", "VASP, check of an input that wasn't run, unfinished: 2 s on 4 vCPUs (Intel Xeon).", "VASP, LAK single point with band energies (10 atoms, 7×7×7 k-mesh, bands at 185 k-points, spin-polarised): 9.2 min on 16 vCPUs (AMD EPYC).", "Together these used 41 vCPU-hours."]}}